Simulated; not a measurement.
{"formula": "ZrSnTe3", "space_group": "Pnma", "property": "Mössbauer parameters", "of": {"nucleus": "119Sn"}, "method": {"name": "r²SCAN+rVV10", "program": "dft", "known_error": "In our tests its isomer shifts missed 27 measured ones by 0.12 mm/s on average, and its splittings were typically a quarter off, and too large for tin(II)."}, "notes": ["The parameters are for atoms at rest. Velocities are for the γ ray of 23.87 keV. The splitting has the sign of eQVzz, for the excited level's tabulated quadrupole moment Q of −132 mb (Stone, IAEA, INDC(NDS)-0833, 2021).", "The isomer shift is against CaSnO₃ or SnO₂, from the density at the nucleus by a straight line that is fitted to the measured shifts of 27 sites. How well it ranks similar crystals hasn't been tested.", "Spin–orbit coupling is left out, which can move the gradients at and beside Sn and Te. In our tests it moved some heavy elements' by next to nothing, and Bi's in Bi₂Se₃ by over half.", "The remaining notes are on the crystal's structure and ground state.", "The ground state's band edges weren't searched for again with spin–orbit coupling, so its gap with that may be too wide. The ground state's two gaps alone don't show whether spin–orbit coupling has inverted the bands.", "With spin–orbit coupling a gap in r²SCAN+rVV10 is usually too narrow, unless the bands are inverted, so it needn't be nearer the real one than the gap without."], "caution": "The crystal's structure or ground state is in some doubt; see the notes after the results.", "structure": {"cell": {"a": 10.41, "b": 4.1, "c": 15.469}, "sites": [["Zr", "4c", 0.1569, 0.25, 0.0465], ["Sn", "4c", 0.0573, 0.25, 0.6588], ["Te", "4c", 0.0151, 0.25, 0.8857], ["Te", "4c", 0.1693, 0.25, 0.4808], ["Te", "4c", 0.2647, 0.25, 0.2197]], "relaxed_in": "r²SCAN+rVV10", "starting_structure": "a guess, made by putting other elements into a known structure and scaling its cell"}, "values": {"sites": {"Sn": {"isomer_shift_mm_per_s": 3.26, "quadrupole_splitting_mm_per_s": 0.64, "Vzz_1e21_V_per_m2": -7.18, "asymmetry": 0.67, "Vzz_axis": "at 46° to its shortest bond (to Te)"}}}, "ground_state": {"method": "r²SCAN+rVV10", "program": "dft", "energy_above_hull_meV_per_atom": 22, "magnetic_order": "none"}, "notes_on_the_results": {"notes": ["By Löwdin's projections, Sn's valence shell holds 1.84 s and 1.99 p electrons, of which the p orbital along the axis of Vzz holds 0.74 electrons, and the two across it 0.63 each on average. These counts move charge from anions to cations, so they compare only between sites with like neighbours, and to about 0.03 electron. In our tests an imbalance of under 0.2 electron followed the gradient poorly. In a few test crystals an s electron was worth about +3.6 mm/s of shift, and a p electron −0.4.", "The remaining notes are on the crystal's structure and ground state.", "In r²SCAN+rVV10, a gap as narrow as this crystal's is often half the real one, or less."]}, "run_times": {"this_property": ["r²SCAN+rVV10 single point with electric field gradients (20 atoms, 60 k-points): 13 s on 16 vCPUs (AMD EPYC).", "r²SCAN+rVV10 single point (20 atoms, 60 k-points): 18 s on 16 vCPUs (AMD EPYC).", "Together these used 8.3 vCPU-minutes."]}}